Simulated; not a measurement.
{"formula": "BaSnS2", "space_group": "Pm", "property": "large polarons", "method": {"name": "r²SCAN+rVV10, by Fröhlich's model and Feynman's solution of it, from the band masses, the Born charges and the vibrations at Γ, with the response to a field in r²SCAN", "program": "dft", "known_error": "In our tests on six simple semiconductors and halides, the electrons' coupling lay within 20% of the value that follows from measurements in five (listed by Devreese, arXiv:cond-mat/0004497) and was half of it in CuCl (whose measured phonon we took from memory), and holes, edges of d or f bands and compounds of Pb, Bi or Po weren't tested."}, "notes": ["Spin–orbit coupling is left out. Where an edge is made of the levels of Sn, other than s levels, it can change that carrier's mass severalfold, and the other values change with the mass.", "Masses are in electron masses, at the polar phonons' energy from each band edge, and α is the Fröhlich coupling. The model leaves out short-range forces, which can trap a carrier whatever its α.", "Here k is in the reciprocal vectors of the cell that is given."], "caution": "Some of these results are doubtful; see the notes after them.", "structure": {"cell": {"a": 4.353, "b": 4.347, "c": 6.107, "beta": 105.54}, "sites": [["Ba", "1a", 0, 0, 0], ["Sn", "1b", 0.3706, 0.5, 0.4716], ["S", "1a", 0.7244, 0, 0.4508], ["S", "1b", 0.4631, 0.5, 0.8879]], "relaxed_in": "r²SCAN+rVV10", "starting_structure": "a calculated one from the Alexandria database"}, "values": {"electron_frohlich_coupling": 0.949, "electron_polaron_binding_meV": 28, "electron_polaron_mass_m_e": 0.4, "hole_frohlich_coupling": 1.03, "hole_polaron_binding_meV": 30, "hole_polaron_mass_m_e": 0.46, "mean_longitudinal_polar_phonon_meV": 29}, "ground_state": {"method": "r²SCAN+rVV10", "program": "dft", "energy_above_hull_meV_per_atom": 8, "magnetic_order": "none"}, "notes_on_the_results": {"notes": ["ε∞ is 7.74 and ε₀ is 18.5, and 1/ε∞ − 1/ε₀, as a mean over directions, is 0.0722. The longitudinal polar modes that screen most lie between 20 and 40 meV.", "Electrons, at a point near k = (0.48, 0, −0.36): the conductivity mass is 0.33, and α uses ⟨√m⟩² = 0.36. Summed over the polar modes, α is 0.95, and with a mean phonon of 29 meV the length √(ħ/2mω) is 18.9 Å. The polaron is bound by 28.2 meV, and its mass is 0.40. By direction and band, the masses run from about 0.20 to 0.79 or more, so one mass stands for them only roughly.", "Holes, at the zone-boundary point k = (0.5, 0, −0.5): the conductivity mass is 0.36, and α uses ⟨√m⟩² = 0.43. Summed over the polar modes, α is 1.03, and with a mean phonon of 29 meV the length √(ħ/2mω) is 17.5 Å. The polaron is bound by 30.5 meV, and its mass is 0.46. With the band's anisotropy, the coupling is taken to add to the polaron's mass as α = 1.27 would in a round band. By direction and band, the masses run from about 0.23 to 1.7 or more, so one mass stands for them only roughly.", "With so narrow a calculated gap, ε∞ and a light band's mass can be far off, and the polarons' values with them.", "The remaining notes are on the crystal's structure and ground state.", "The crystal lies 8 meV per atom above another structure of this formula, a measured one (COD 2106986) in space group P2_1/c.", "At its size, the gap in r²SCAN+rVV10 is typically 20 to 40% too narrow, by our tests, and can be under half the real one."]}, "run_times": {"this_property": ["r²SCAN+rVV10 finite-difference Γ-point phonons with their ground state (4 atoms, 200 k-points): 35 s on 16 vCPUs (Intel Xeon).", "r²SCAN DFPT permittivity and Born charges with their ground state (4 atoms, 200 k-points, 770-point k-mesh for the density and further k-points of its own for the field's response): 47 s on 16 vCPUs (AMD EPYC).", "r²SCAN+rVV10 single point with band energies, 3 runs (4 atoms, 90 k-points): from 7 s (bands at 1 k-point) to 12 s (bands at 197 k-points) on 4 vCPUs (Intel Xeon), summing to 30 s.", "Together these used 24 vCPU-minutes."]}}